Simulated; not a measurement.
{"formula": "SrZrO3", "space_group": "R-3c", "property": "relaxed structure and formation energy", "method": {"name": "r²SCAN", "program": "dft", "known_error": "On oxides and halides in our tests, it missed measured formation enthalpies by 0.07 eV per atom and volumes by 1% on average. Its competing phases and elements may have used any of our builds. Put on one zero, their energies agreed within 0.13 meV per atom in nine of ten, but about one magnetic run in fifty ended in another state."}, "notes": ["A learned potential took the relaxation's first steps, and DFT finished it. No distortion of lower symmetry was looked for, except any that an order of spins or orbitals brings, so the crystal may be unstable against one.", "The hull is built from a list of measured and predicted phases of these elements, in the same method. Most of those were relaxed by a learned potential and then loosely by DFT, which in a few left the potential's cell as it was.", "In our tests the cohesive energies of 22 transition metals missed by 0.4 eV per atom on average, and a compound carries its elements' errors in proportion.", "The formation energy is relative to fcc Sr (ferromagnetic in r²SCAN, unlike the real metal; the moments lower that metal by about 8 meV per Sr atom), ω-Zr (lower in r²SCAN than its usual form) and O₂ molecules.", "The gap in r²SCAN is typically 20 to 30% too narrow, by our tests."], "structure": {"cell": {"a": 5.837, "c": 14.178}, "sites": [["Sr", "6a", 0, 0, 0.25], ["Zr", "6b", 0, 0, 0], ["O", "18e", 0.4324, 0, 0.25]], "relaxed_in": "r²SCAN", "before_relaxation": {"source": "a calculated one from the Open Quantum Materials Database", "space_group": "R-3c", "cell": {"a": 5.853, "c": 14.229}, "sites": [["Sr", "6a", 0, 0, 0.25], ["Zr", "6b", 0, 0, 0], ["O", "18e", 0.4281, 0, 0.25]]}}, "values": {"formation_energy_eV_per_atom": -3.585, "energy_above_hull_meV_per_atom": 7, "cohesive_energy_eV_per_atom": 6.79, "band_gap_eV": 4.25, "gap_is_direct": false, "least_direct_gap_eV": 4.33, "density_g_per_cm3": 5.4, "volume_Å3_per_atom": 13.95, "magnetic_order": "none", "dimensions_of_bonding": 3, "is_polar": false, "nearest_neighbours_Å": {"Zr–O": 2.1, "Sr–O": 2.52}, "neighbours": {"Sr": "9 O (3 at 2.52 and 6 at 2.93 Å) [3 more O at 3.31 Å]", "Zr": "6 O at 2.10 Å [ZrO₆ octahedron]", "O": "2 Zr at 2.10 Å (158° apart) and 3 Sr (1 at 2.52 and 2 at 2.93 Å)"}, "shortest_distances_of_other_pairs_Å": {"Sr–Zr": 3.54}, "lowest_mixture_of_other_formulas": [{"formula": "Sr4Zr3O10", "space_group": "Pbca", "share_of_atoms": 0.773, "formation_energy_eV_per_atom": -3.515, "structure_is_from": "the Materials Project"}, {"formula": "Sr2Zr7O16", "space_group": "R-3", "share_of_atoms": 0.227, "formation_energy_eV_per_atom": -3.688, "structure_is_from": "the Materials Project"}], "energy_above_that_mixture_meV_per_atom": -31}, "measured": ["Measured on SrZrO3 (Pnma): density 5.48 g/cm³.", "Measured on SrZrO3 (Pnma): density 5.52 g/cm³ (theoretical (X-ray) density, alternative report).", "Measured on SrZrO3 (Pnma): formation enthalpy -1767.3 kJ/mol (298 K).", "Measured on SrZrO3 (orthorhombic perovskite, Pnma): formation enthalpy -1768 kJ/mol (powder, 298.15 K, emf third-law analysis combined with binary oxide data).", "Measured on SrZrO3 (Pnma): volume 13.79 Å³/atom (diffraction)."], "notes_on_the_results": {"notes": ["Through its 9 O, Sr shares faces with 2 Zr, edges with 6 Sr and 6 Zr, and corners with 6 Sr. Through its 6 O, Zr shares faces with 2 Sr, edges with 6 Sr, and corners with 6 Zr (Zr–O–Zr 158°).", "The crystal lies 7 meV per atom above another structure of this formula, a measured one (COD 1528398) in space group Pnma. That structure has a formation energy of −3.592 eV per atom and 13.9 Å³ per atom, and is listed with 20 atoms in its primitive cell. On its own mesh of k-points, that structure's gap is 4.3 eV in r²SCAN.", "No moments survive from a start with parallel spins.", "The band gap is indirect, from the zone-boundary point k = (0, 0.5, 1) to Γ. The least direct gap lies at Γ. Here k is in the reciprocal axes of the conventional cell."]}, "run_times": {"relaxation_and_ground_state": ["The learned potential PET-MAD, first guess at the structure, which DFT may not use (10 atoms): 12 s on 4 vCPUs (AMD EPYC).", "r²SCAN single point, 2 runs (10 atoms): 10 s (7×7×7 k-mesh) and 11 s (4×4×4 k-mesh, spin-polarised) on 4 vCPUs (AMD EPYC).", "r²SCAN relaxation (10 atoms, 4×4×4 k-mesh, 5 steps): 9 s on 4 vCPUs (AMD EPYC).", "r²SCAN single point with band energies, 3 runs (10 atoms, 4×4×4 k-mesh): from 7 s (bands at 19 k-points) to 13 s (bands at 61 k-points) on 4 vCPUs (AMD EPYC), summing to 27 s.", "Together these used 4.6 vCPU-minutes."]}}